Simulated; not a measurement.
{"formula": "Ca2MnVO7", "space_group": "Cm", "property": "magnetic ground state among collinear orders", "method": {"name": "r²SCAN+U (U = 1.7 eV on Mn and 1 eV on V)", "program": "dft", "known_error": "On oxides and halides with a U in our tests, it told rightly whether a magnet has a net moment or is an antiferromagnet in 158 of 184, missed measured ordered moments by 0.3 μB on average, and gave an order to 10 of 11 that really have none. Its competing phases and elements may have used one too. Put on one zero, their energies agreed within 0.13 meV per atom in nine of ten, but about one magnetic run in fifty ended in another state."}, "notes": ["The moments are spins alone, and a site's is that within a sphere whose radius is about 0.4 of its atom's shortest bond.", "A label such as O1 counts that element's sites, in the structure's order.", "In our tests on oxides, the gap in r²SCAN with a U missed measured ones by 0.5 eV on average, and was about as often too wide as too narrow."], "caution": "Some of these results are doubtful; see the notes after them.", "values": {"magnetic_order": "antiferromagnetic", "kind_of_order_is_decided_in_this_method": true, "net_moment_μB_per_formula_unit": 0.0, "site_moments_μB": {"Mn": [1.5, -1.5], "O1": [0.04, -0.04]}, "list_of_orders": [{"order": "the ground state's order (spins opposed in all of the Mn–Mn pairs at 4.91 Å and all at 5.86 Å)", "energy_meV_per_magnetic_atom": -1.0}, {"order": "spins opposed in all of the Mn–Mn pairs at 4.91 Å and none at 5.86 Å", "energy_meV_per_magnetic_atom": -1.0}, {"order": "spins opposed in all of the Mn–Mn pairs at 4.91 Å and half at 5.86 Å", "energy_meV_per_magnetic_atom": -0.7}, {"order": "parallel spins", "energy_meV_per_magnetic_atom": 0}]}, "structure": {"cell": {"a": 7.17, "b": 9.272, "c": 4.909, "beta": 101.78}, "sites": [["Ca", "4b", 0, 0.1949, 0], ["Mn", "2a", 0.2696, 0, 0.5907], ["V", "2a", 0.7195, 0, 0.4127], ["O", "2a", 0.1206, 0, 0.2827], ["O", "2a", 0.4958, 0, 0.5069], ["O", "2a", 0.8861, 0, 0.712], ["O", "4b", 0.2386, 0.3502, 0.2216], ["O", "4b", 0.2611, 0.1503, 0.7746]], "relaxed_in": "r²SCAN+U (U = 1.7 eV on Mn and 1 eV on V)", "starting_structure": "a calculated one from the Open Quantum Materials Database"}, "ground_state": {"method": "r²SCAN+U", "program": "dft", "energy_above_hull_meV_per_atom": 98}, "notes_on_the_results": {"notes": ["By their coarse meshes of k-points, the list's energies can be several meV off.", "Spins are opposed in all of the Mn–Mn pairs at 4.91 Å and in all at 5.86 Å.", "This is the lowest state found from seven collinear starts. The list's distances and energies, per Mn, are from rougher runs with fewer k-points, on the structure relaxed from parallel spins. With the full k-points, and relaxed only where that promised a gain, this state lies 1.0 meV per Mn below parallel spins. Relaxing this order promised next to no gain, so its structure is the one to which the parallel start relaxed. The list leaves out further states, from +0.3 up.", "The electrons with a U may settle in several states, and this is the lowest that a search found in this cell."]}}